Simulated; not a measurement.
{"formula": "Rb4Au7Sn2", "space_group": "R-3m", "property": "plasma frequency and Fermi velocity", "method": {"name": "r²SCAN", "program": "The DFT code and BoltzTraP2 26.3.1", "known_error": "In our tests on 28 metals, its plasma frequencies missed the measured ones by 13% in the median and were mostly too high, most of all in the magnets Fe and FeSn, at 1.7 and 2.6 times the measured."}, "notes": ["BoltzTraP2 interpolated the bands from 168 irreducible k-points. The sums over the Fermi surface are at 300 K, without spin–orbit coupling. The plasma frequency is Drude's, unscreened. All electrons are taken to have one mean free path λ, which isn't calculated. Correlations that make electrons heavier are left out."], "values": {"plasma_frequency_eV": 2.43, "rms_fermi_velocity_1e5_m_per_s": 5.23, "resistivity_times_mean_free_path_1e-16_ohm_m2": 46.3, "lowest_plasma_frequency_eV": 2.12, "highest_plasma_frequency_eV": 2.94, "resistivity_times_mean_free_path_along_best_axis_1e-16_ohm_m2": 33.6, "resistivity_times_mean_free_path_along_worst_axis_1e-16_ohm_m2": 57.2}, "structure": {"cell": {"a": 6.851, "c": 29.184}, "sites": [["Rb", "6c", 0, 0, 0.1877], ["Rb", "6c", 0, 0, 0.3157], ["Au", "3a", 0, 0, 0], ["Au", "18h", 0.1355, 0.8645, 0.077], ["Sn", "6c", 0, 0, 0.4502]], "relaxed_in": "r²SCAN", "starting_structure": "a measured one from the Crystallography Open Database"}, "ground_state": {"method": "r²SCAN", "program": "dft", "energy_above_hull_meV_per_atom": 0, "magnetic_order": "none"}, "notes_on_the_results": {"notes": ["The plasma frequency is 2.12 eV in the ab plane and 2.94 along c, with a root mean square of 2.43. On their own k-mesh, these sums have 0.25 states per eV and atom at the Fermi level.", "The resistivity times λ is 57.2 × 10⁻¹⁶ Ω m² in the ab plane and 33.6 along c, with a harmonic mean of 46.3."]}, "run_times": {"this_property": ["r²SCAN single point with band energies, 5 runs (13 atoms, 196 k-points): from 12 s (bands at 28 k-points) to 33 s (bands at 320 k-points) on 16 vCPUs (AMD EPYC), summing to 2.0 min.", "BoltzTraP2, band interpolation and Boltzmann transport, 3 runs (13 atoms, 4 bands): from 3 s (72 irreducible k-points) to 6 s (168 irreducible k-points) on 4 vCPUs (Intel Xeon), summing to 14 s.", "Together these used 33 vCPU-minutes."]}}